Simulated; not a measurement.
{"formula": "Li3In2(PO4)3", "space_group": "P2_1/c", "property": "effective masses", "method": {"name": "r²SCAN without spin–orbit coupling or phonons, as the bare bands' conductivity masses, averaged over each edge's carriers at 300 K", "program": "The DFT code and BoltzTraP2 26.3.1", "known_error": "We have no test on bands as narrow as its holes', whose masses depend strongly on the functional, and whose real carriers often hop as small polarons, while in our tests the electrons' masses of 12 semiconductors were 8% off HSE06's."}, "notes": ["A carrier's mass is the harmonic mean over directions.", "The distance to the next band is the least at one k-point, among the states within 0.1 eV of the edge.", "Values are capped at 50 mₑ. A heavier mass is only rough, and the interpolation's noise can make it far too light.", "Coordinates of k are in the reciprocal axes of the conventional cell.", "The remaining notes are on the crystal's structure and ground state.", "The gap in r²SCAN is typically 20 to 30% too narrow, by our tests."], "values": {"electron_mass_mₑ": 0.57, "electron_masses_by_direction_mₑ": {"along b": 0.55, "at 16° from a": 0.57, "at 16° from the normal to the ab plane": 0.6}, "electron_density_of_states_mass_mₑ": 0.56, "effective_density_of_conduction_states_at_300_K_per_cm3": 1.1e+19, "conduction_bottom_at": "Γ", "distance_to_the_next_conduction_band_eV": 0.71, "hole_mass_mₑ": 9.5, "hole_masses_by_direction_mₑ": {"along b": 3.2, "at 2° from a": "over 50", "at 2° from the normal to the ab plane": "over 50"}, "hole_density_of_states_mass_mₑ": 13, "effective_density_of_valence_states_at_300_K_per_cm3": 1.2e+21, "valence_top_at": "zone-boundary point k = (0.5, 0.5, 0)", "distance_to_the_next_valence_band_eV": 0.0}, "structure": {"cell": {"a": 8.57, "b": 8.913, "c": 14.941, "beta": 124.9}, "sites": [["Li", "4e", 0.0016, 0.2172, 0.18], ["Li", "4e", 0.2846, 0.0112, 0.8489], ["Li", "4e", 0.3989, 0.0846, 0.3152], ["In", "4e", 0.1371, 0.037, 0.3966], ["In", "4e", 0.3392, 0.0308, 0.1021], ["P", "4e", 0.0369, 0.609, 0.6537], ["P", "4e", 0.268, 0.1218, 0.6579], ["P", "4e", 0.4455, 0.7475, 0.4911], ["O", "4e", 0.0183, 0.7373, 0.194], ["O", "4e", 0.1342, 0.0047, 0.2499], ["O", "4e", 0.1364, 0.0773, 0.6952], ["O", "4e", 0.1437, 0.6163, 0.6005], ["O", "4e", 0.1611, 0.1012, 0.5358], ["O", "4e", 0.1668, 0.045, 0.9273], ["O", "4e", 0.2434, 0.6889, 0.9393], ["O", "4e", 0.3014, 0.208, 0.1835], ["O", "4e", 0.4062, 0.1281, 0.448], ["O", "4e", 0.4511, 0.0292, 0.7213], ["O", "4e", 0.4517, 0.6705, 0.4013], ["O", "4e", 0.4915, 0.6356, 0.582]], "relaxed_in": "r²SCAN", "starting_structure": "a calculated one from the Materials Project"}, "ground_state": {"method": "r²SCAN", "program": "dft", "energy_above_hull_meV_per_atom": 7, "magnetic_order": "none"}, "notes_on_the_results": {"notes": ["Holes, whose edge lies at the zone-boundary point k = (0.5, 0.5, 0): 3.22 mₑ along b, 240 at 2° from a and 2500 at 2° from the normal to the ab plane, with a harmonic mean of 9.53. Their density-of-states mass, with all bands and valleys, is 13.0 mₑ. Two bands meet at the edge, to within 5 meV."]}, "run_times": {"this_property": ["r²SCAN single point with band energies, 5 runs (80 atoms, 12 k-points): from 23 s (bands at 22 k-points) to 5.3 min (bands at 320 k-points) on 16 vCPUs, summing to 14 min.", "BoltzTraP2, band interpolation and Boltzmann transport (80 atoms, 18 bands, 297 irreducible k-points): 3 s on 4 vCPUs (AMD EPYC).", "Together these used 3.7 vCPU-hours."]}}